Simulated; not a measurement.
{"formula": "C12H15Cl2NO2S", "space_group": "Cc", "property": "band gap", "method": {"name": "HSE06, without phonons or spin–orbit coupling, but for the values that name the coupling", "program": "dft", "known_error": "In our tests on crystals of molecules or rare-gas atoms, HSE06's gap was 2 to 4.6 eV narrower than our G₀W₀'s and 3.8 narrower than one measured band gap, though 0.3 above one edge of absorption."}, "notes": ["HSE06's band edges were sought on its k-mesh, at points where the ground state's bands lie at or near their edges, and where its own levels pointed to a narrower gap. So a place that symmetry doesn't fix is usually taken from those bands, and is only rough.", "Coordinates of k are in the reciprocal axes of the conventional cell."], "structure": {"cell": {"a": 17.308, "b": 10.327, "c": 8.165, "beta": 112.45}, "sites": [["C", "4a", 0, 0.0558, 0], ["C", "4a", 0.0233, 0.2337, 0.2254], ["C", "4a", 0.0802, 0.0954, 0.9768], ["C", "4a", 0.1052, 0.2692, 0.2061], ["C", "4a", 0.1426, 0.153, 0.148], ["C", "4a", 0.2077, 0.3142, 0.8427], ["C", "4a", 0.2136, 0.2214, 0.7253], ["C", "4a", 0.2794, 0.352, 0.9837], ["C", "4a", 0.2906, 0.1675, 0.7483], ["C", "4a", 0.3566, 0.2984, 1.0096], ["C", "4a", 0.3625, 0.2056, 0.8912], ["C", "4a", 0.4609, 0.3286, 0.5568], ["H", "4a", 0.0145, -0.0209, 0.1004], ["H", "4a", 0.0365, 0.1666, 0.3365], ["H", "4a", 0.0654, 0.1667, 0.8696], ["H", "4a", 0.092, 0.3465, 0.1069], ["H", "4a", 0.1083, 0.0123, 0.9372], ["H", "4a", 0.1489, 0.3093, 0.3313], ["H", "4a", 0.1603, 0.0787, 0.2516], ["H", "4a", 0.1475, 0.3564, 0.8227], ["H", "4a", 0.1578, 0.1918, 0.615], ["H", "4a", 0.2003, 0.1813, 0.1329], ["H", "4a", 0.4123, 0.3267, 0.1209], ["H", "4a", 0.4046, 0.3577, 0.5782], ["H", "4a", 0.4418, 0.2554, 0.4516], ["H", "4a", 0.4545, 0.4855, 0.3775], ["H", "4a", 0.4647, 0.0816, 0.6728], ["O", "4a", 0.0197, 0.2943, 0.583], ["O", "4a", 0.4508, -0.0036, 0.9551], ["N", "4a", 0.4886, 0.1485, 0.7712], ["S", "4a", 0.4621, 0.1334, 0.9367], ["Cl", "4a", 0.2718, 0.4672, 0.131], ["Cl", "4a", 0.2952, 0.055, 0.5957]], "relaxed_in": "r²SCAN+rVV10", "starting_structure": "a measured one from the Crystallography Open Database"}, "values": {"band_gap_eV": 4.82, "gap_type": "indirect, but nearly direct", "valence_top_at": "near k = (0, 0.38, 0)", "conduction_bottom_at": "Γ", "least_direct_gap_eV": 4.83, "least_direct_gap_at": "near k = (0.05, 0.26, 0.03)", "band_gap_with_spin_orbit_eV": 4.82}, "ground_state": {"method": "r²SCAN+rVV10", "program": "dft", "energy_above_hull_meV_per_atom": 223, "band_gap_eV": 3.98, "magnetic_order": "none"}, "notes_on_the_results": {"notes": ["At their nearest, the two edges' k-points lie 0.23 Å⁻¹ apart.", "Spin–orbit coupling doesn't change the gap in r²SCAN on this structure, and so is taken not to change HSE06's.", "The remaining notes are on the crystal's structure and ground state.", "Its volume ends 6% smaller than in the measured structure from which it began. The calculation leaves out thermal and zero-point expansion."]}, "run_times": {"this_property": ["HSE06 single point with band energies (66 atoms, 9 k-points, bands at 7 k-points): 47 s on 16 vCPUs (AMD EPYC).", "r²SCAN single point, 2 runs (66 atoms): 12 s (24 k-points) and 17 s (60 k-points) on 16 vCPUs (AMD EPYC).", "r²SCAN single point with band energies, 3 runs (66 atoms, 24 k-points): from 18 s (bands at 28 k-points) to 20 s (bands at 23 k-points) on 16 vCPUs (AMD EPYC), summing to 58 s.", "r²SCAN+SOC single point with band energies (66 atoms, 24 k-points, with a search for the band edges over many further k-points): 1.8 min on 16 vCPUs (AMD EPYC).", "Together these used 65 vCPU-minutes.", "Of these, the runs added for a study of the band edges with spin–orbit coupling (methods run: r²SCAN, r²SCAN+SOC) used 53 vCPU-minutes.", "A calculation may also rest on runs that weren't added for it."]}}